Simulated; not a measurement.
{"formula": "Ga2Te3", "space_group": "Imm2", "property": "Raman spectrum", "method": {"name": "harmonic modes at Γ, from force constants by displacements in r²SCAN+rVV10, and Born charges and Raman tensors by perturbation theory in r²SCAN, with Placzek's formula for a powder's areas at 532 nm and 300 K, off resonance", "program": "The DFT code, with our own scripts for the modes, their symmetries and their areas", "known_error": "In our tests on 40 insulators, half of 110 measured Raman lines were met within 1.4%, and nine in ten within 7%; the line of largest area was the one that is measured strongest in 8 of 10 crystals (whose spectra we took from memory), and no efficiency was set against a measured one."}, "notes": ["Strongest means of largest area. Widths aren't calculated, and a narrow line may stand taller.", "Only a few kinds of bond are examined in naming a mode's motion, so it may also stretch others.", "Stability away from Γ wasn't calculated.", "The values leave out spin–orbit coupling.", "The remaining notes are on the crystal's structure and ground state.", "Without spin–orbit coupling, a narrow gap in r²SCAN+rVV10 of a compound of Sb, Te, Hg or Tl can be too wide as well as too narrow."], "caution": "Some of these results are doubtful; see the notes after them.", "structure": {"cell": {"a": 4.155, "b": 12.533, "c": 6.013}, "sites": [["Ga", "4d", 0, 0.1613, 0], ["Te", "2a", 0, 0, 0.2603], ["Te", "4d", 0, 0.3439, 0.2208]], "relaxed_in": "r²SCAN+rVV10", "starting_structure": "a calculated one from the Materials Project"}, "values": {"lines_allowed_by_symmetry": 12, "strongest_line_cm-1": 105, "strongest_line_percent_of_area": 66, "strongest_line_efficiency_1e-9_per_cm_per_sr": 27000, "total_efficiency_1e-9_per_cm_per_sr": 41000, "lines": [{"frequency_cm-1": 33, "symmetry": "B1", "area_percent_of_strongest": null, "kinetic_energy_and_motion": "Te 92%"}, {"frequency_cm-1": 62, "symmetry": "A2", "area_percent_of_strongest": 6, "kinetic_energy_and_motion": "Te 56%, Ga 44%"}, {"frequency_cm-1": 82, "symmetry": "B2", "area_percent_of_strongest": 21, "kinetic_energy_and_motion": "Te 76%, Ga 24%"}, {"frequency_cm-1": 93, "symmetry": "A1", "area_percent_of_strongest": 5, "kinetic_energy_and_motion": "Te 66%, Ga 34%"}, {"frequency_cm-1": 105, "symmetry": "A1", "area_percent_of_strongest": 100, "kinetic_energy_and_motion": "Te 97%"}, {"frequency_cm-1": 142, "symmetry": "B2", "area_percent_of_strongest": "<1", "kinetic_energy_and_motion": "Te 99%"}, {"frequency_cm-1": 168, "symmetry": "A2", "area_percent_of_strongest": "<1", "kinetic_energy_and_motion": "Ga 56%, Te 44%; stretches Ga–Te"}, {"frequency_cm-1": 171, "symmetry": "B1", "area_percent_of_strongest": 2, "kinetic_energy_and_motion": "Ga 65%, Te 35%; stretches Ga–Te"}, {"frequency_cm-1": 198, "symmetry": "A1", "area_percent_of_strongest": "<1", "kinetic_energy_and_motion": "Ga 61%, Te 39%; stretches Ga–Te"}, {"frequency_cm-1": 204, "symmetry": "B2", "area_percent_of_strongest": "<1", "kinetic_energy_and_motion": "Ga 79%, Te 21%; stretches Ga–Te"}, {"frequency_cm-1": 224, "symmetry": "B2", "area_percent_of_strongest": 4, "kinetic_energy_and_motion": "Ga 69%, Te 31%; stretches Ga–Te"}, {"frequency_cm-1": 230, "symmetry": "A1", "area_percent_of_strongest": 11, "kinetic_energy_and_motion": "Ga 75%, Te 25%; stretches Ga–Te"}], "optical_modes_by_where_symmetry_allows_them": {"Raman": "2A2", "Raman and infrared": "4A1 + 2B1 + 4B2"}, "mean_electronic_permittivity": 9.66}, "ground_state": {"method": "r²SCAN+rVV10", "program": "dft", "energy_above_hull_meV_per_atom": 11, "magnetic_order": "none"}, "notes_on_the_results": {"notes": ["Its lines under 50 cm⁻¹ aren't counted among the strongest, in the shares or in the efficiencies. They lie close to the laser's own line, and their areas go nearly as the inverse square of an unsure frequency. As calculated, and in percent of the strongest line above 50 cm⁻¹, the area is 5 at 33 cm⁻¹.", "In the vibration at 105 cm⁻¹, with the largest move of an atom taken as 0.1 Å, the first-order changes of length include +0.03 to +0.05 Å for Ga–Te (2.56 to 2.67 Å long, and changing most at 2.65).", "For the three strongest lines above 50 cm⁻¹, the sites with at least 15% of the kinetic energy are: Te2 (61%) and Te1 (36%) in the A1 line at 105 cm⁻¹; Te2 (55%), Ga (24%) and Te1 (21%) in the B2 line at 82 cm⁻¹; Ga (75%) and Te1 (22%) in the A1 line at 230 cm⁻¹. An element's sites are numbered in the structure's order.", "With a least direct gap of only 0.74 eV in r²SCAN+rVV10, the Raman strengths are rough, and in our test a gap of 1.2 eV gave ZnO the wrong strongest line. They grow fast as a gap narrows, so any error in the gap shows in them, and a laser of 2.33 eV that is near the real gap, or above it, gives other strengths, by resonance.", "Polar modes are given at their transverse frequencies, with only the Raman area that is scattered within about 15 cm⁻¹ of those. Their longitudinal and oblique waves scatter at other frequencies, up to 241 cm⁻¹, and are left out of the lines, the total and the shares.", "The remaining notes are on the crystal's structure and ground state.", "The crystal lies 11 meV per atom above another structure of this formula, one from the Materials Project in space group Cc."]}, "run_times": {"this_property": ["r²SCAN+rVV10 finite-difference Γ-point phonons with their ground state (5 atoms, 243 k-points): 35 s on 16 vCPUs (AMD EPYC).", "r²SCAN DFPT permittivity and Born charges with their ground state (5 atoms, 243 k-points, further k-points of its own for the field's response): 45 s on 16 vCPUs (AMD EPYC).", "r²SCAN DFPT Raman tensors and χ⁽²⁾ with their ground state (5 atoms, 72 k-points, 576-point k-mesh for the density and further k-points of its own for the field's response): 8.3 min on 16 vCPUs (AMD EPYC).", "Together these used 2.6 vCPU-hours."]}}